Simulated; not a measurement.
{"formula": "CoNi3Pd4", "space_group": "C2/m", "property": "Bader charges", "method": {"name": "r²SCAN, with Bader's analysis of the density", "program": "our DFT code", "known_error": "In our tests on over 100 crystals, our DFT code's and VASP's mean charges of an element differed by 0.01 e in the median, and by about 0.3 e at most, in perchlorates, where our DFT code's match a calculation with all the electrons."}, "notes": ["A Bader charge is not an oxidation state: in a salt it's usually smaller, and in an alloy it also counts how the atoms share the space.", "Our own script averages the atoms' charges, and gives any maximum of the density on a bond between two like atoms of a non-metal or metalloid to those atoms.", "Electrons between the atoms, as in an electride, count as an atom's unless the density has a maximum there.", "The remaining notes are on the crystal's structure and ground state.", "r²SCAN puts the magnetic metals Cr, Fe and Co too low in energy beside many of their compounds, so one that has been made can seem unstable, most of all where that element is among its competing phases.", "r²SCAN can give a metal moments that are too large, or that the real one lacks, and can choose the wrong order."], "values": {"mean_charges_e": {"Co": 0.51, "Ni": 0.25, "Pd": -0.32}, "mean_basin_volumes_Å3": {"Co": 10.7, "Ni": 11.0, "Pd": 15.2}}, "structure": {"cell": {"a": 8.031, "b": 3.85, "c": 7.702, "beta": 118.7}, "sites": [["Co", "2a", 0, 0, 0], ["Ni", "2c", 0, 0, 0.5], ["Ni", "4i", 0.5, 0, 0.7475], ["Pd", "4i", 0.2522, 0, 0.8764], ["Pd", "4i", 0.2479, 0, 0.3761]], "relaxed_in": "r²SCAN", "starting_structure": "a calculated one from the Alexandria database"}, "ground_state": {"method": "r²SCAN", "program": "our DFT code", "energy_above_hull_meV_per_atom": 56, "magnetic_order": "ferromagnetic"}, "run_times": {"this_property": ["Our DFT code, r²SCAN single point with Bader charges (8 atoms, 882 k-points, spin-polarised): 9.0 min on 16 vCPUs (Intel Xeon)."]}}